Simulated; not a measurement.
{"formula": "Y2TiO5", "space_group": "Pnma", "property": "point defect", "of": {"defect": "Nb on Ti's site"}, "method": {"name": "r²SCAN supercell at one k-point, searched from several starting structures in PBEsol, relaxed in VASP, given its energies by single points in our DFT code, corrected for its size, and set against HSE06's band edges", "program": "VASP 6.6.1 for the supercells' structures, with our DFT code for their energies, our DFT code for the band edges and the permittivity, and pydefect 0.10.1 for the correction", "known_error": "Twenty donors' levels were 0.15 eV from measured ones on average, but the seven deeper than 0.1 eV were 0.4 off and the worst 1.4; formation energies were 0.5 eV off for Schottky and Frenkel pairs, nearly all in halides, and a like calculation of neutral oxygen vacancies was 0.8 eV off. All those tests but the oxygen vacancies' had VASP's energies for the supercells, and not our DFT code's. The cells weren't relaxed again in our DFT code, which would usually change the energies only slightly. A capture's relaxation and emission peak are more sensitive to that."}, "notes": ["Charges from +1 to −1 were calculated, in a supercell of 96 atoms whose images lie 10.3 Å apart. There, at one mean-value k-point, away from Γ, VASP relaxed nine defect structures with PBEsol, and then, with r²SCAN, the best at each charge that the defect held. A relaxation stops, often at its first step in the second functional, once it is predicted to gain under 4 meV more in the first or 8 meV in the second, and that gain is counted. One that runs out of steps may have up to 50 meV left. The size correction (after Kumagai and Oba) uses a static permittivity of 12.9 to 17.0 by axis.", "Where Nb has a partly filled d or f shell, its levels are less sure, since r²SCAN misplaces such a shell.", "The remaining notes are on the crystal's structure and ground state.", "In a wide-gap oxide of Ti, V, Nb, Ta, Mo or W, the gap in r²SCAN is typically 0 to 15% below the measured edge of absorption, by our tests."], "caution": "Some of these results are doubtful; see the notes after them.", "values": {"host_band_gap_eV": 5.19, "stable_charges": [1, 0, -1], "transition_levels": [{"charges": "+1/0", "above_valence_band_eV": 4.35, "below_conduction_band_eV": 0.83}, {"charges": "0/-1", "above_valence_band_eV": 4.95, "below_conduction_band_eV": 0.24}], "formation_energy_with_fermi_level_at_valence_band_top_eV": {"+1": -3.39, "0": 0.96, "-1": 5.91}, "formation_energy_with_fermi_level_in_mid_gap_eV": -0.8, "growth_for_these_energies": {"favours_the_defect": "most", "chemical_potentials_from_elements_at_0_K_eV": {"Nb": -0.15, "Ti": -1.8}, "in_equilibrium_with": ["solid Y₁₁Nb₃O₂₄ (structure by analogy)", "solid YNb₃O₆ from our own calculations"]}, "unpaired_electrons": {"+1": 0, "0": 1, "-1": 0}, "capture_of_a_carrier": {"charge_before": 0, "captures": "hole", "zero_phonon_line_eV": 4.35, "relaxation_energy_eV": null, "mean_phonon_energy_meV": null, "huang_rhys_factor": null, "classical_barrier_to_nonradiative_capture_eV": null, "emission_peak_if_radiative_eV": null, "emission_width_at_300_K_eV": null}}, "structure": {"cell": {"a": 10.34, "b": 3.687, "c": 11.242}, "sites": [["Y", "4c", 0.1158, 0.25, 0.2232], ["Y", "4c", 0.1363, 0.25, 0.5563], ["Ti", "4c", 0.1735, 0.25, 0.8809], ["O", "4c", 0.0063, 0.25, 0.846], ["O", "4c", 0.2248, 0.25, 0.0429], ["O", "4c", 0.256, 0.25, 0.7299], ["O", "4c", 0.2653, 0.25, 0.3836], ["O", "4c", 0.4944, 0.25, 0.1052]], "relaxed_in": "r²SCAN", "starting_structure": "a calculated one from the Materials Project"}, "ground_state": {"method": "r²SCAN", "program": "our DFT code", "energy_above_hull_meV_per_atom": 0, "magnetic_order": "none"}, "notes_on_the_results": {"notes": ["Aligned by the mean electrostatic potential, HSE06's valence-band top lies 0.74 eV below r²SCAN's, and its conduction-band bottom 0.60 eV above r²SCAN's, whose gap is 3.85 eV with the supercell's settings. Unless it is said below, a deep level stays put while those edges move, so its depth changes by that edge's shift.", "The formation energies and levels are from single points in our DFT code with r²SCAN, at the same k-point, on the structures that VASP relaxed: the perfect cell's and the defect's at charges of +1, 0 and −1. The elements' energies are our DFT code's too, as the chemical potentials are. The structures, the spins, the orbitals that decide which states count and the relaxation that follows a capture are VASP's. So are r²SCAN's own gap and band edges above, and the energy by which the perfect crystal traps a carrier, which therefore compares only roughly with the energies here.", "At a charge of +1, it has 5 O at 1.84 to 1.96 Å, where Ti had 5 O at 1.77 to 1.95 Å. At a charge of 0, with one unpaired electron and 74% of the atoms' spin on one Nb, it has 5 O at 1.85 to 2.03 Å, where Ti had 5 O at 1.77 to 1.95 Å. At a charge of −1, it has 5 O at 1.93 to 2.26 Å, where Ti had 5 O at 1.77 to 1.95 Å, and lies 0.3 Å off the site.", "At a charge of 0 the defect can capture a hole from the valence-band top, which frees 4.35 eV. The energy that the atoms then give to phonons is too sensitive to the small forces that were left on the initial structure, so it isn't given, and nor is what follows from it. Any error in HSE06's gap passes into these energies. The hole is taken from its band's edge, though by this method it first traps itself in this crystal, by 0.65 eV, which would lower the zero-phonon line by as much.", "O₂ is taken as no richer than at 1000 K and 1 bar, and all else is at 0 K. With the Fermi level less than 3.39 eV above the valence-band top its energy is below zero, so it would form until it had pushed the Fermi level back.", "The level (0/−1) lies inside r²SCAN's own conduction band, and would leave the gap if it moved with that edge to HSE06's. By this method, the last electron at a charge of −1 is bound hardly more deeply, if at all, than one that traps itself in the perfect crystal, which gains 0.62 eV with its self-interaction avoided. So it may belong or pass to the host, and that charge may not be stable. Only the nearest neighbours are listed, so longer bonds may be left out. In such a compound of Ti, HSE06's gap may be too wide as well as too narrow, and the levels' depths err with it. The edges' error also passes into the formation energies of charged states, and of those with a shallow or localised carrier."]}, "run_times": {"this_property": ["Our DFT code, r²SCAN single point, 5 runs: from 18 s (32 atoms, 24 k-points) to 87 s (96 atoms, 1 k-point, spin-polarised) on 4 vCPUs, summing to 4.6 min.", "Our DFT code, HSE06 single point with band energies (32 atoms, 12 k-points, bands at 3 k-points): 1.8 min on 16 vCPUs (AMD EPYC).", "Our DFT code, r²SCAN single point with band energies (32 atoms, 48 k-points, bands at 4 k-points): 40 s on 4 vCPUs (AMD EPYC).", "Our DFT code, r²SCAN DFPT Γ-point phonons, permittivity and Born charges with their ground state (32 atoms, 24 k-points, further k-points of its own for the field's response): 83 s on 16 vCPUs (AMD EPYC).", "pydefect, finite-size charge corrections, 10 runs: 3 s each on 4 vCPUs (AMD EPYC), summing to 30 s.", "Its runs, timed or not, include those on the perfect crystal, and any on an element, but not those behind its hull of competing phases."]}}